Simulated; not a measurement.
{"formula": "Ba4As2O", "space_group": "I4mm", "property": "spontaneous polarisation and its reversal", "method": {"name": "r²SCAN+rVV10, by the Berry phase along a path from a relaxed non-polar structure, at 0 K", "program": "The DFT code, with our own scripts for that structure, the path, the branch and the barrier", "known_error": "In our tests on 22 ferroelectric phases, the polarisation at 0 K was typically 28% from the one measured at finite temperature and usually too high, by half or more in all five with barriers under 5 meV per atom. At worst it was 6.6 times the measured one in SrBi₂Ta₂O₉ and 3.5 times in Sn₂P₂S₆, or 1.9 and 2.3 times other published values, which we took up only after seeing those misses. No measurement tests the barrier or the field."}, "notes": ["The polarisation is the change from the reference, a non-polar structure halfway to the reversed crystal, on the one branch that the Berry phase follows over 5 points of a path from there to the crystal, which are interpolated and not relaxed. It is the charge that this route carries, and one that moves other atoms, or turns whole molecules, can give another size or the opposite sign.", "The reference was relaxed with its symmetry held, and is given with its own axes, origin and order of sites.", "The shifts of the crystal's sites run from the reference to the crystal, and are measured from the mean of the O atoms.", "The reference is the top of the path. Another route could be easier.", "The ideal field comes from the path's steepest slope of the energy against the polarisation, with the whole crystal turning over at once. Real crystals switch at far lower fields, by moving the walls between domains, if they don't break down first.", "References were sought only in the crystal's primitive cell. An antipolar order that needs a larger cell wasn't tried, and could lie far lower, even below the crystal."], "caution": "Some of these results are doubtful; see the notes after them.", "values": {"spontaneous_polarisation_μC_per_cm2": 9.5, "switching_barrier_upper_bound_meV_per_atom": 3.1, "polar_well_depth_upper_bound_meV_per_atom": 3.1, "ideal_switching_field_upper_bound_MV_per_cm": 2.4, "its_components_along_the_axes_μC_per_cm2": {"c": 9.5}, "quanta_between_branches_μC_per_cm2": {"c": 123}, "shifts_along_the_polarisation_Å": {"Ba1": 0.38, "Ba2": 0.45, "Ba3": 0.34, "As1": 0.34, "As2": 0.32, "O": 0.0}, "reference_band_gap_eV": 0.94, "reference_energy_above_the_crystal_meV_per_atom": 3.1, "reference_structure": {"space_group": "I4/mmm", "cell": {"a": 5.134, "c": 17.236}, "sites": [["Ba", "4c", 0, 0.5, 0], ["Ba", "4e", 0, 0, 0.1749], ["As", "4e", 0, 0, 0.364], ["O", "2a", 0, 0, 0]]}}, "structure": {"cell": {"a": 5.103, "c": 17.462}, "sites": [["Ba", "2a", 0, 0, 0], ["Ba", "2a", 0, 0, 0.354], ["Ba", "4b", 0, 0.5, 0.1724], ["As", "2a", 0, 0, 0.5366], ["As", "2a", 0, 0, 0.8075], ["O", "2a", 0, 0, 0.1531]], "relaxed_in": "r²SCAN+rVV10", "starting_structure": "a guess, made by putting other elements into another crystal's structure, and relaxing or resizing it with learned potentials"}, "ground_state": {"method": "r²SCAN+rVV10", "program": "dft", "energy_above_hull_meV_per_atom": 0, "magnetic_order": "none"}, "notes_on_the_results": {"notes": ["The path has a gap at every point that was calculated.", "The search went on to far references, which take a large shear, or a shift of over 1.2 Å for some atom or 0.56 Å as a root mean square, but any that DFT was given couldn't be relaxed, or changed too far as it relaxed.", "The remaining notes are on the crystal's structure and ground state.", "At its size, the gap in r²SCAN+rVV10 is typically 20 to 40% too narrow, by our tests, and can be under half the real one."]}, "run_times": {"this_property": ["r²SCAN+rVV10 relaxation (7 atoms, 100 k-points, 5 steps): 13 s on 4 vCPUs (AMD EPYC).", "r²SCAN+rVV10 relaxation, 3 runs (7 atoms): from 23 s (90 k-points, 16 steps) to 60 s (360 k-points, 7 steps) on 16 vCPUs (AMD EPYC), summing to 1.8 min.", "r²SCAN+rVV10 single point (7 atoms, 200 k-points): 12 s on 4 vCPUs (AMD EPYC).", "r²SCAN+rVV10 single point with band energies, 2 runs (7 atoms, 100 k-points): 8 s (bands at 3 k-points) and 15 s (bands at 60 k-points) on 4 vCPUs (AMD EPYC).", "r²SCAN+rVV10 single point with Berry-phase polarisation, 5 runs (7 atoms, 7×7×7 k-mesh): 14 to 17 s each on 4 vCPUs (AMD EPYC), summing to 78 s.", "Together these used 37 vCPU-minutes."]}}